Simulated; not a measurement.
{"formula": "Sm2Mn12P7", "space_group": "P-6", "property": "magnetic ground state among collinear orders", "method": {"name": "r²SCAN", "program": "our DFT code", "known_error": "On metals of V to Ni other than oxides and halides in our tests, it told rightly whether a magnet has a net moment or is an antiferromagnet in 82 of 96, made strong magnets' net moments 14% too large on average, and gave moments to 13 of 22 that have no magnetic order. Its competing phases and elements may have used any of our builds. Put on one zero, their energies agreed within 0.13 meV per atom in nine of ten, but about one magnetic run in fifty ended in another state."}, "notes": ["The moments are spins alone, and a site's is that within a sphere whose radius is about 0.4 of its atom's shortest bond.", "A label such as Mn1 counts that element's sites, in the structure's order.", "Sm is calculated as trivalent, with its 4f electrons held in the core, so their moment and levels are left out. Its PAW file is pslibrary's, regenerated with an added f projector that was set by agreement with VASP.", "Plain r²SCAN's moments in the antiferromagnetic metals that we tested were about right where the measured ones are large, but 1 to 2 μB too high where those are about 2 μB or less. Plain r²SCAN also gives moments, small or large, to many metals that have no magnetic order.", "r²SCAN's large moments on Mn made several metals' volumes over 5% too large in our tests."], "caution": "Some of these results are doubtful; see the notes after them.", "values": {"magnetic_order_without_4f_moments": "antiferromagnetic", "kind_of_order_is_decided_in_this_method": true, "net_moment_without_4f_moments_μB_per_formula_unit": 0.0, "site_moments_without_4f_moments_μB": {"Mn1": [3.18, -3.18, 3.13, -3.13], "Mn2": [2.9, -2.9, 2.86, -2.86], "Mn3": [3.0, -3.0, 2.97, -2.97, 2.94, -2.94], "Mn4": [3.78, -3.78, 3.73, -3.73], "P1": [0.05, -0.05]}, "list_of_orders": [{"order": "the ground state's order (spins opposed in none of the Mn2–Mn3 pairs at 2.69 Å, all of the Mn1–Mn2 pairs at 2.69 Å, 1/3 of the Mn1–Mn3 pairs at 2.71 Å and all of the Mn3–Mn4 pairs at 2.79 Å)", "energy_meV_per_magnetic_atom": -150}, {"order": "spins opposed in none of the Mn2–Mn3 pairs at 2.69 Å, 2/3 of the Mn1–Mn2 pairs at 2.69 Å, none of the Mn1–Mn3 pairs at 2.71 Å and all of the Mn3–Mn4 pairs at 2.79 Å", "energy_meV_per_magnetic_atom": -140}, {"order": "spins opposed in none of the Mn2–Mn3 pairs at 2.69 Å, all of the Mn1–Mn2 pairs at 2.69 Å, all of the Mn1–Mn3 pairs at 2.71 Å and all of the Mn3–Mn4 pairs at 2.79 Å", "energy_meV_per_magnetic_atom": -119}, {"order": "spins opposed in all of the Mn2–Mn3 pairs at 2.69 Å, all of the Mn1–Mn2 pairs at 2.69 Å, none of the Mn1–Mn3 pairs at 2.71 Å and none of the Mn3–Mn4 pairs at 2.79 Å", "energy_meV_per_magnetic_atom": -66}, {"order": "parallel spins", "energy_meV_per_magnetic_atom": 0}]}, "structure": {"cell": {"a": 9.708, "c": 3.717}, "sites": [["Sm", "1a", 0, 0, 0], ["Sm", "1d", "1/3", "2/3", 0.5], ["Mn", "3j", 0.0978, 0.3821, 0], ["Mn", "3j", 0.3929, 0.217, 0], ["Mn", "3k", 0.05, 0.7635, 0.5], ["Mn", "3k", 0.5377, 0.106, 0.5], ["P", "1e", "2/3", "1/3", 0], ["P", "3j", 0.0805, 0.6213, 0], ["P", "3k", 0.2518, 0.0447, 0.5]], "relaxed_in": "r²SCAN", "starting_structure": "a calculated one from the Materials Project"}, "ground_state": {"method": "r²SCAN", "program": "our DFT code", "energy_above_hull_meV_per_atom": 0}, "notes_on_the_results": {"notes": ["By their coarse meshes of k-points, the list's energies can be several meV off.", "Spins are opposed in all of the Mn1–Mn2 pairs at 2.69 Å and in none of the Mn2–Mn3 pairs at 2.69 Å.", "This is the lowest state found from 97 collinear starts. The list's distances and energies, per Mn, are from rougher runs with fewer k-points, on one structure close to the final one. With the two compared states relaxed and with the full k-points, this state lies 104 meV per Mn below parallel spins. The list leaves out further states, from −82 up.", "By our own fit to the orders' energies, the couplings compete. So a non-collinear order, which this search leaves out, is likely to be lower.", "In its magnetic order, a distortion strains the crystal by up to 0.2% and shifts atoms by up to 0.04 Å, which is averaged out in the structure that is given."]}}